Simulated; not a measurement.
{"material": "anatase TiO₂ with 1 Be for Ti and 1 O vacancy in 16 formula units, in the lowest arrangement found, stress-free", "wanted": "its permittivity, soft modes and gap, as a capacitor's dielectric", "series": ["anatase TiO₂ with 1 M for Ti and 1 O vacancy in 16 formula units, in the lowest arrangement found, stress-free: M changes", "anatase TiO₂ with n times 1 Be for Ti and 1 O vacancy, in the lowest arrangement found, stress-free: the share changes", "anatase TiO₂ with 1 Be for Ti in 16 formula units, made neutral, in the lowest arrangement found, stress-free: what makes it neutral changes"], "method": "Plane-wave PAW DFT in VASP 6.6.1 (a patched build, r10), at 0 K and without spin, in a neutral periodic cell, Ti₁₅BeO₃₁. It has a cutoff of 600 eV, mostly the GW potentials, a correction for Pulay stress, and 4 k-points, moved a quarter of a step off Γ. The learned potential PET-MAD relaxed all 9 distinct arrangements of the added and missing atoms. It then searched for distortions from 196 shaken starts, and PBEsol relaxed its lowest 3 minima and went on from the lowest. The arrangements had two searches, of which the second and longer favoured symmetric ones, and replaced the first only if PBEsol put it 3 meV per formula unit lower. Each functional relaxed the atoms and the lattice itself, and went on downhill wherever a vibration at Γ was unstable, alone or with a strain, whose stiffness was taken from the learned potential. So only distortions with this cell's period were tried. Force constants are by central differences: along all 138 directions in PBEsol, and along the soft and polar ones (28 in r²SCAN+rVV10 and 40 in the LDA) in the others, with PBEsol's between the rest. Optical permittivities and Born charges are by perturbation theory, which VASP doesn't have for meta-GGAs. So each permittivity that is labelled r²SCAN+rVV10 has that functional's structure and forces, but PBEsol's optical part and Born charges on that structure. For fields of 1 MV/cm, the atoms are relaxed at fixed strain under the field's forces on their zero-field Born charges, with the symmetry that the field leaves. Gaps are on a finer mesh through Γ. A hybrid's is for the r²SCAN+rVV10 structure, as PBEsol's gap there plus the hybrid's change from it on a coarse mesh. The dielectric-dependent hybrid is PBE0 with its share of exact exchange set to 1 over PBEsol's mean optical permittivity there.", "definitions": "Permittivities are relative and at fixed strain, for one domain with classical ions at 0 K, and have no part from moving walls, hopping defects or carriers. a, b and c are the conventional axes of the ideal anatase structure, as this cell deforms them. Where it shears them, values along a, b and c are along the three perpendicular directions that lie nearest to them. A mean is a third of the trace. A numerical range is for every force constant being 0.1 eV/Å² stiffer or softer, and a permittivity is given as over a value where a direction that carries a dipole is too flat to resolve. The permittivity between two fields is the change in electric displacement over the change in field, each applied to the relaxed cell. An axis's soft mode is the lowest transverse vibration that gives at least a tenth of the ions' permittivity along it, or else the one that gives most. Where several give about a tenth, a slight change in the forces can change which that is. A negative frequency is an imaginary one. A polar distortion is one that allows a polarisation which the ions on their ideal sites wouldn't, and may be only a dopant's off-centring. Shifts are from the nearest ideal sites, less the anions' mean shift. Their polarisation has no part from the electrons, and includes that of the atoms that move around a dopant or vacancy, which isn't ferroelectricity. Space groups hold within 0.012 Å, and coordinations are Hoppe's effective ones. A cell's framework is the bonds of the cations on Ti's sites, up to 1.3 times each one's mean length. The cell counts as its phase while it keeps most of the ideal framework's bonds, gains few others, and keeps roughly its shape, so it may be tilted, distorted, or rebuilt around a dopant.", "known_errors": ["Against measurements, where the first method is judged by marks that were set beforehand. In these checks alone, a cell with any polar distortion counts as having a 1/ε of 0, since none of the measured crystals is ferroelectric.", "1/ε of rutile, anatase, SnO₂ and GeO₂ at room temperature, in r²SCAN+rVV10, PBEsol and the LDA: 7 values are off by a mean 27%, 31% and 21%, or with signs −23%, −31% and −19% (mark 20%). That misses.", "1/ε of rutile, titanates and BaZrO₃ under 50 K, in r²SCAN+rVV10, PBEsol and the LDA: 6 values are off by a mean 32%, 49% and 31%, or with signs −27%, −49% and −2.7% (mark 20%). That misses.", "1/ε between undoped oxides or their axes, in r²SCAN+rVV10, PBEsol and the LDA: 20 changes are off by 23%, 24% and 26% of their mean size (mark 50%); the sign is right in 20, 20 and 20 of 20 (mark 80%). That passes. Scored again afterwards, with each polar cell's own permittivity: 20 changes are off by 24%, 26% and 26% of their mean size; the sign is right in 20, 19 and 20 of 20.", "1/ε with doping or alloying, in rutile, perovskites and MgO, where Al in rutile has only a sign, in r²SCAN+rVV10, PBEsol and the LDA: 7 changes are off by 132%, 122% and 136% of their mean size (mark 50%); the sign is right in 8, 5 and 7 of 10 (mark 80%). That misses. Scored again afterwards, with each polar cell's own permittivity: 7 changes are off by 62%, 72% and 63% of their mean size; the sign is right in 8, 6 and 7 of 10.", "SrTiO₃'s permittivity between ±1 MV/cm at room temperature, from a fit that is probably extrapolated, and which of two directions in rutile a field lowers more, in r²SCAN+rVV10, PBEsol and the LDA: 1 value is off by 39%, 54% and 17%, or with signs 39%, 54% and 17% (mark 30%); the sign is right in 1, 1 and 1 of 1 (mark 100%). That misses.", "Undoped oxides' soft modes at room temperature, in r²SCAN+rVV10, PBEsol and the LDA: 11 values are off by a mean 17%, 27% and 15%, or with signs −14%, −27% and −9% (mark 15%). That misses.", "Undoped oxides' lattice constants at room temperature, in r²SCAN+rVV10, PBEsol and the LDA: 12 values are off by a mean 0.2%, 0.3% and 1.2%, or with signs −0.2%, −0.3% and −1.2% (mark 0.5%). That passes.", "Undoped oxides' optical permittivity, which for the first method is PBEsol's on its structure, in r²SCAN+rVV10, PBEsol and the LDA: 7 values are off by a mean 15%, 16% and 15%, or with signs 15%, 16% and 15% (mark 10%). That misses.", "Undoped oxides' gaps, mostly optical ones, in HSE06, the dielectric-dependent hybrid, r²SCAN+rVV10, PBEsol and the LDA: 18 values are off by a mean 8%, 6%, 29%, 42% and 40%, or with signs −2.6%, 3.0%, −29%, −42% and −40% (mark 10%); 11 changes are off by 38%, 20%, 38%, 48% and 43% of their mean size (mark 50%); the sign is right in 10, 11, 10, 9 and 10 of 11 (mark 80%). That passes.", "A ferroelectric cell's permittivity is that of one frozen domain. So a dopant or strain that makes it more polar can lower it here, and yet raise it at room temperature, by bringing the Curie point nearer. No such permittivity has a check against measurements.", "A finer k-mesh moved a soft mode's force constant by up to 0.1 eV/Å² in rutile, anatase and SrTiO₃, which is about 3% of a permittivity of 100, and 30% of one of 1,000. Equivalent axes can differ by as much. Four cases were repeated whole on finer meshes, which moved their gaps by under 1%.", "In the first 63 repeats in Quantum ESPRESSO, with other potentials, PBEsol's 1/ε differed by a median 3%. Soft crystals differed more: KTaO₃'s permittivity was about 330 here and 2,500 there, and BaO's 109 and 75.", "A doped cell is one arrangement, and not an average over them. So the arrangement, and the cell's shape, can decide the sign of a change, and of a trend with the share.", "The learned potential slightly favours polar forms. Of the first 135 cells that were searched again from another seed, two ended lower, by 1 and 4 meV per formula unit. "], "doubts": ["Some of these results are doubtful; see the notes after them."], "static_permittivity_along_a_b_c": {"r²SCAN+rVV10": [44.7, 46.7, 23.4], "PBEsol": [48.0, 52.5, 24.7], "LDA": [41.6, 42.5, 23.2]}, "mean_static_permittivity": {"r²SCAN+rVV10": 38.3, "PBEsol": 41.7, "LDA": 35.8}, "optical_permittivity_along_a_b_c": {"PBEsol on the r²SCAN+rVV10 structure": [6.36, 6.24, 5.81], "PBEsol": [6.35, 6.21, 5.81], "LDA": [6.41, 6.3, 5.84]}, "along b (the most polarisable axis in PBEsol)": {"static_permittivity's_numerical_range": {"r²SCAN+rVV10": [46.0, 47.6], "PBEsol": [51.4, 53.6], "LDA": [41.9, 43.2]}, "permittivity_between_fields_of_±1_MV_per_cm": {"r²SCAN+rVV10": 46.4, "PBEsol": 51.9, "LDA": 42.3}, "polarisation_gained_in_each_field_uC_per_cm2": {"r²SCAN+rVV10": [4.06, 3.98], "PBEsol": [4.61, 4.41], "LDA": [3.67, 3.65]}, "energy_stored_in_each_field_J_per_cm3": {"r²SCAN+rVV10": [2.02, 1.97], "PBEsol": [2.3, 2.17], "LDA": [1.83, 1.82]}}, "soft_mode_along_a_b_c_per_cm": {"r²SCAN+rVV10": [232, 263, 319], "PBEsol": [222, 245, 308], "LDA": [233, 259, 341]}, "its_share_of_the_ions'_permittivity": {"r²SCAN+rVV10": [0.21, 0.38, 0.11], "PBEsol": [0.2, 0.1, 0.11], "LDA": [0.19, 0.28, 0.11]}, "the_cell's_lowest_and_highest_optical_vibration_per_cm": {"PBEsol": [70, 936]}, "gap_eV": {"r²SCAN+rVV10": 2.7, "PBEsol": 2.3, "LDA": 2.26, "HSE06": 3.85, "dielectric-dependent hybrid": 3.78}, "dielectric-dependent_hybrid's_share_of_exact_exchange": 0.163, "space_group": {"r²SCAN+rVV10": "P1, with a polar distortion", "PBEsol": "P1, with a polar distortion", "LDA": "P1, with a polar distortion"}, "a_b_c_A": {"r²SCAN+rVV10": [3.77, 3.777, 9.578], "PBEsol": [3.763, 3.779, 9.602], "LDA": [3.734, 3.742, 9.506]}, "angles_deg": {"r²SCAN+rVV10": [89.5, 90.1, 90.0], "PBEsol": [89.3, 90.1, 90.0], "LDA": [89.5, 90.1, 90.0]}, "volume_per_formula_unit_A3": {"r²SCAN+rVV10": 34.1, "PBEsol": 34.13, "LDA": 33.2}, "mean_polar_shift_of_Ti_along_a_b_c_A": {"r²SCAN+rVV10": [0.007, 0.04, 0.03], "PBEsol": [0.007, 0.042, 0.032], "LDA": [0.006, 0.038, 0.029]}, "polarisation_of_the_ions'_shifts_by_formal_charges_uC_per_cm2": {"r²SCAN+rVV10": 6.2, "PBEsol": 6.6, "LDA": 6.0}, "what_explains_them_in_r²SCAN+rVV10": {"by_element": {"Ti": {"mean_bond_A": 1.932, "shortest_bond_A": 1.778, "coordination": 5.7, "largest_shift_A": 0.29, "mean_PBEsol_born_charge_along_a_b_c_e": [6.28, 6.13, 5.45]}, "Be": {"mean_bond_A": 1.563, "shortest_bond_A": 1.548, "coordination": 3.0, "largest_shift_A": 0.78, "mean_PBEsol_born_charge_along_a_b_c_e": [2.66, 1.74, 2.25]}, "O": {"largest_shift_A": 0.45, "mean_PBEsol_born_charge_along_a_b_c_e": [-3.12, -3.02, -2.71]}}, "framework's_bonds": {"ideal": 93, "lost": 3, "new": 0}, "cations_on_the_sites_beside_each_anion_vacancy": ["Be Ti Ti"], "valence_edge": {"over_the_mean_potential_at_the_oxygen_cores_eV": 122.28, "elements'_shares": {"O": 0.97}}, "conduction_edge": {"over_the_mean_potential_at_the_oxygen_cores_eV": 124.97, "elements'_shares": {"Ti": 0.97}}}, "changes": {"from": "anatase TiO₂, stress-free", "1000 over the mean static permittivity": {"r²SCAN+rVV10": 5.1, "PBEsol": 4.7, "LDA": 5.6, "methods_agree_on_the_sign": "yes"}, "the permittivity between fields of ±1 MV/cm along the most polarisable axis": {"r²SCAN+rVV10": -10.9, "PBEsol": -10.7, "LDA": -10.8, "methods_agree_on_the_sign": "yes"}, "the gap, in eV": {"r²SCAN+rVV10": 0.15, "PBEsol": 0.16, "LDA": 0.15, "HSE06": 0.16, "dielectric-dependent hybrid": 0.28, "methods_agree_on_the_sign": "yes"}}, "r²SCAN+rVV10_structure": {"cell_A": [[7.54, -0.002, -0.006], [-0.002, 7.554, 0.035], [-0.007, 0.043, 9.578]], "fractional_positions": {"Ti": "0.9926 0.9947 0.0094; 0.2492 0.2875 0.4928; 0.9973 0.2511 0.2487; 0.2458 0.9983 0.7737; 0.9975 0.5028 0.0028; 0.0065 0.7492 0.2654; 0.2469 0.5370 0.7500; 0.5048 0.0004 0.0051; 0.7496 0.2500 0.5016; 0.5005 0.2514 0.2487; 0.7478 0.9985 0.7512; 0.4990 0.5010 0.9991; 0.7519 0.7526 0.4993; 0.5048 0.7508 0.2505; 0.7485 0.4995 0.7482", "Be": "0.3030 0.6857 0.4538", "O": "0.0069 0.9975 0.2123; 0.2475 0.2092 0.6736; 0.0012 0.2463 0.4578; 0.2477 0.0095 0.9664; 0.9958 0.2516 0.0452; 0.2491 0.2590 0.2890; 0.9947 0.9992 0.8000; 0.9904 0.4995 0.2087; 0.2503 0.7682 0.7137; 0.9921 0.7604 0.4581; 0.2481 0.5065 0.9554; 0.2525 0.5168 0.5410; 0.0014 0.7499 0.0428; 0.2535 0.7226 0.2961; 0.0022 0.4962 0.7889; 0.4932 0.9999 0.2091; 0.7495 0.2494 0.7089; 0.4962 0.2471 0.4566; 0.7486 0.0008 0.9653; 0.7450 0.0022 0.5467; 0.5003 0.2521 0.0422; 0.7487 0.2428 0.2945; 0.5008 0.0020 0.7996; 0.5091 0.4982 0.2052; 0.7472 0.7493 0.7093; 0.4968 0.7535 0.4559; 0.7488 0.5044 0.9538; 0.7482 0.4992 0.5416; 0.4964 0.7509 0.0410; 0.7478 0.7509 0.2904; 0.4943 0.4946 0.7890"}}, "notes_on_the_results": {"doubts": ["In r²SCAN+rVV10, PBEsol and the LDA the cell is polar, so its permittivity may be a frozen ferroelectric's, and far from that at room temperature."]}, "run_times": ["a search with the learned potential PET-MAD (47 atoms): 420 s on 16 vCPUs (AMD EPYC).", "a search with the learned potential PET-MAD (47 atoms): 511 s on 32 vCPUs (AMD EPYC).", "PBEsol relaxation in VASP, 4 runs (47 atoms): 369 to 446 s each on 32 vCPUs (AMD EPYC).", "PBEsol forces on displaced atoms in VASP, 11 runs (47 atoms): 1,385 to 2,824 s each on 32 vCPUs (AMD EPYC, Intel Xeon).", "r²SCAN+rVV10 relaxation in VASP (47 atoms): 1,573 s on 32 vCPUs (AMD EPYC).", "PBEsol permittivity and Born charges by perturbation theory in VASP, 2 runs (47 atoms): 1,189 to 1,728 s each on 32 vCPUs (AMD EPYC, Intel Xeon).", "r²SCAN+rVV10 forces on displaced atoms in VASP, 10 runs (47 atoms): 707 to 3,078 s each on 32 vCPUs (AMD EPYC, Intel Xeon).", "r²SCAN+rVV10 relaxation under constant forces in VASP, 2 runs (47 atoms): 1,102 to 1,516 s each on 32 vCPUs (AMD EPYC).", "r²SCAN+rVV10 levels on a fine mesh in VASP (47 atoms): 1,121 s on 32 vCPUs (AMD EPYC).", "PBEsol relaxation under constant forces in VASP, 2 runs (47 atoms): 266 to 326 s each on 32 vCPUs (AMD EPYC, Intel Xeon).", "PBEsol levels on a fine mesh in VASP, 2 runs (47 atoms): 1,230 to 1,298 s each on 32 vCPUs (AMD EPYC).", "LDA relaxation in VASP (47 atoms): 446 s on 32 vCPUs (AMD EPYC).", "LDA forces on displaced atoms in VASP, 8 runs (47 atoms): 132 to 1,967 s each on 32 vCPUs (AMD EPYC, Intel Xeon).", "LDA permittivity and Born charges by perturbation theory in VASP (47 atoms): 1,285 s on 32 vCPUs (AMD EPYC).", "LDA relaxation under constant forces in VASP, 2 runs (47 atoms): 262 to 326 s each on 32 vCPUs (AMD EPYC).", "LDA levels on a fine mesh in VASP (47 atoms): 913 s on 32 vCPUs (AMD EPYC).", "HSE06 single point in VASP (47 atoms): 1,078 s on 32 vCPUs (AMD EPYC).", "dielectric-dependent hybrid single point in VASP (47 atoms): 852 s on 32 vCPUs (Intel Xeon)."]}